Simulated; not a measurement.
{"material": "amorphous SiO₂/largely crystalline HfO₂ with an oxide layer of 50% Bi and 50% Sn, at 3.6×10¹⁴ cations/cm²", "family": "thinner and thicker dipole layers between amorphous silica and largely crystalline hafnia", "design": {"dopant": "Bi", "codopant": "Sn", "share": 50, "cations": 4}, "added_cations_1e14_per_cm2": {"Bi": 1.81, "Sn": 1.81}, "method": "Learned potentials made this structure. NEP89 quenched the two films, and PET-MAD relaxed them, and then, with every mass set to 25 u, melted the middle of the stack at 5000 K, held it at 3200 K for 4.5 ps, cooled it to 1400 K in 9 ps and then to 100 K, and relaxed it. r²SCAN at 500 eV (PAW, Γ point, dipole correction) then relaxed it for up to 12 steps, towards 0.12 eV/Å. Atoms tagged 0 stayed where the potentials put them, and those tagged 2 moved as one body. The undoped stacks' and crystalline oxides' values were calculated beforehand in the DFT code, with the same PAW files. A threshold shift is the vacuum step of a blank, which is the same stack with a layer of HfO₂, less this stack's. The blank's layer has as many cations as this one. What HSE06 adds to the blank is taken from a blank with eight. No cell was tested for whether bonds still join the silica to the hafnia.", "check_against_measurements": "At this dose the method failed its check. With La, Al and Y, mean shifts from the blank were 0.165 V off, where predicting no shift gives 0.166, though the three came out in the measured order. From the stack with no layer, which wasn't the check's zero, they were 0.05 V off. The measured values were interpolated or scaled from other doses, and the other elements and quantities are unchecked at this one. No measured shift was compared for Bi. No measured shift was compared for Sn.", "limits": "There is no silicon channel, gate metal or fixed charge, and the layer was put at the interface by hand. The potentials have no explicit long-range electrostatics. PET-MAD's energies favour large dipoles more than r²SCAN's do, so it probably exaggerates differences between layers. The slab's free faces can set its gap. The melt's height is fixed by an assumed volume for each oxide, which the added thickness mostly repeats.", "note": "This is one small glass. Its step scatters from glass to glass by 0.6 to 1.2 V, depending on the layer, so only the mean of many is a prediction. A state's shares are as the DFT code divides it among the atoms, and another division would give other shares.", "zero_of_the_shifts": "The blank only adds HfO₂ to HfO₂, which should shift nothing, yet its vacuum step lies 0.21 ± 0.05 V from that of the stack with no layer, for an unknown cause. So the zero of these shifts is unsure by about that much, and those from the blank were mostly more negative than the measured ones. This layer's mean shift is negative from the blank and positive from the stack with no layer, so the calculation doesn't show which way it moves a threshold.", "threshold_shift_of_all_cells_V": {"mean": -0.192, "standard_error": 0.061, "cells": 123, "mean_from_the_stack_with_no_layer": 0.01}, "r2SCAN": {"vacuum_step_hafnia_less_silica_eV": -1.247, "slab_gap_eV": 3.532, "highest_filled_state_shares": {"O": 0.95, "Si": 0.0, "Hf": 0.04, "Bi": 0.0, "Sn": 0.0}, "lowest_empty_state_shares": {"O": 0.5, "Si": 0.01, "Hf": 0.09, "Bi": 0.15, "Sn": 0.26}, "threshold_shift_V": -0.999, "largest_force_left_eV_per_angstrom": 0.062, "dopants": {"Bi": {"effective_coordination_number": 3.45, "oxygen_bond_angstrom": 2.186, "share_of_its_oxygens_on_Si": 0.57, "share_of_its_oxygens_on_Hf": 0.43}, "Sn": {"effective_coordination_number": 5.25, "oxygen_bond_angstrom": 2.056, "share_of_its_oxygens_on_Si": 0.22, "share_of_its_oxygens_on_Hf": 0.67}}, "Si_O_Si_bridges": 44, "oxygens_on_one_Si": 8, "O_O_bonds": 0}, "structure_from_the_learned_potentials": {"cell_angstrom": [10.5, 10.5, 28.0], "elements": "O O O O Si Si O Si Si Si Si O O Si O O O O Si O O O Si O O O Si Si O Si Si Si Si O O O O Si O O O Si O Si O O O O Si O O O O O O Si Si O Si O O O O O Si O O O O Si O O Hf O O O O O O O O O O O O O O Hf O Hf O Hf O O Hf O O O O O Hf Hf O Hf O O O O O Hf O Hf Hf Hf O Hf O Hf O Hf O O O O O O Hf Hf Hf O Hf O O O Hf Hf Hf O O O O Hf Hf O O O O Bi Sn O O O O Sn Bi", "tags": "11100110101111110100100100100100010101110111101110000011010011101010010111211112112221122211221212112121222222211222121212121112221211212112111211111111111", "positions_angstrom": [[1.556, 4.073, 11.072], [5.737, 7.562, 16.962], [0.103, 7.431, 13.072], [1.158, 9.436, 7.272], [10.282, 9.322, 8.078], [6.643, 5.758, 12.363], [4.042, 2.378, 15.329], [3.871, 9.848, 6.586], [1.42, 3.694, 12.638], [7.702, 5.45, 6.537], [3.706, 0.287, 9.515], [4.293, 7.122, 10.828], [1.044, 6.566, 10.622], [6.478, 8.537, 13.452], [4.852, 8.21, 13.296], [1.067, 2.082, 12.64], [6.388, 6.367, 6.338], [5.027, 0.729, 13.556], [8.786, 3.986, 8.93], [4.925, 8.612, 6.416], [10.224, 4.623, 9.292], [4.45, 1.598, 8.907], [5.206, 7.167, 7.099], [10.267, 0.433, 11.268], [5.641, 7.363, 8.664], [8.546, 9.056, 5.498], [4.167, 7.019, 12.444], [4.771, 2.083, 7.394], [7.656, 3.997, 5.803], [1.15, 5.094, 9.899], [1.164, 9.407, 5.66], [3.706, 4.853, 7.994], [9.131, 0.048, 5.901], [4.794, 4.964, 9.216], [3.899, 6.18, 7.058], [8.041, 3.428, 10.248], [9.299, 10.493, 7.53], [7.612, 2.949, 11.731], [6.705, 9.697, 12.302], [8.814, 3.798, 16.807], [9.624, 7.906, 7.617], [0.975, 10.067, 10.653], [2.611, 6.848, 12.788], [10.106, 1.3, 12.604], [4.61, 0.002, 10.877], [0.422, 7.996, 5.252], [2.174, 0.478, 10.053], [6.666, 6.029, 10.76], [5.363, 6.347, 9.864], [3.931, 3.467, 7.162], [6.352, 2.299, 7.262], [4.395, 0.877, 6.351], [0.125, 0.099, 5.194], [2.744, 9.601, 5.401], [6.93, 9.062, 14.889], [5.302, 1.386, 15.055], [9.46, 7.758, 5.982], [1.653, 8.982, 11.646], [7.792, 2.586, 6.608], [8.871, 6.288, 5.762], [7.25, 4.287, 12.613], [8.846, 2.269, 12.507], [7.216, 7.09, 13.1], [8.246, 1.367, 5.619], [5.678, 0.45, 12.064], [8.867, 2.793, 7.82], [2.842, 3.841, 13.33], [2.251, 5.004, 8.693], [7.91, 5.144, 8.143], [1.287, 7.422, 11.993], [3.472, 9.816, 8.174], [0.119, 9.207, 9.607], [1.698, 2.347, 17.538], [8.251, 7.83, 17.2], [1.41, 9.46, 22.803], [0.484, 7.625, 17.144], [1.404, 9.115, 15.366], [9.424, 6.065, 15.454], [0.723, 4.248, 17.354], [6.653, 5.961, 22.806], [5.624, 2.329, 18.431], [0.332, 5.996, 19.051], [1.725, 7.709, 20.986], [9.468, 9.464, 22.753], [9.464, 5.968, 22.76], [8.06, 0.625, 17.191], [3.151, 2.472, 19.094], [5.505, 0.712, 22.374], [4.255, 4.219, 20.793], [8.097, 5.965, 21.284], [6.681, 2.226, 15.184], [4.489, 7.748, 18.653], [4.255, 0.712, 20.788], [6.981, 4.214, 20.99], [7.032, 6.115, 17.433], [6.98, 0.713, 20.99], [3.176, 5.92, 19.178], [4.211, 5.972, 22.751], [8.32, 5.857, 19.01], [2.904, 0.643, 17.183], [5.509, 4.213, 22.378], [4.415, 0.666, 18.542], [6.979, 7.713, 20.992], [4.61, 4.179, 18.647], [1.728, 0.712, 20.986], [9.507, 0.713, 20.8], [9.467, 2.463, 22.755], [6.654, 9.463, 22.806], [1.726, 4.215, 20.98], [2.843, 9.461, 21.27], [4.212, 9.464, 22.743], [9.547, 0.628, 18.668], [1.715, 9.407, 17.489], [0.262, 0.711, 22.381], [9.506, 4.215, 20.801], [5.505, 7.712, 22.378], [1.11, 2.649, 15.521], [0.263, 4.212, 22.381], [5.054, 5.681, 12.835], [0.26, 7.71, 22.384], [0.336, 9.409, 18.949], [1.409, 5.958, 22.804], [0.327, 2.384, 18.987], [1.41, 2.465, 22.797], [5.659, 5.994, 18.924], [3.004, 7.706, 17.314], [7.231, 2.535, 17.097], [2.846, 5.963, 21.272], [8.095, 9.463, 21.282], [4.212, 2.464, 22.742], [9.729, 4.153, 18.742], [6.654, 2.463, 22.802], [5.385, 0.351, 16.354], [3.117, 9.478, 19.135], [8.097, 2.463, 21.28], [9.619, 7.746, 18.711], [2.844, 2.464, 21.268], [6.096, 4.368, 17.02], [8.357, 9.455, 19.196], [9.508, 7.71, 20.8], [1.654, 5.786, 15.489], [1.827, 6.0, 17.662], [6.898, 9.388, 16.879], [4.254, 7.711, 20.79], [3.22, 4.296, 17.181], [10.189, 0.433, 13.951], [6.428, 1.837, 11.628], [3.865, 4.471, 15.009], [0.401, 7.384, 15.034], [0.18, 4.408, 13.384], [8.311, 2.527, 19.074], [0.465, 0.642, 17.146], [5.625, 9.527, 18.568], [10.436, 4.347, 15.379], [1.676, 0.71, 14.59]]}, "structure_after_r2SCAN": {"cell_angstrom": [10.5, 10.5, 28.0], "elements": "O O O O Si Si O Si Si Si Si O O Si O O O O Si O O O Si O O O Si Si O Si Si Si Si O O O O Si O O O Si O Si O O O O Si O O O O O O Si Si O Si O O O O O Si O O O O Si O O Hf O O O O O O O O O O O O O O Hf O Hf O Hf O O Hf O O O O O Hf Hf O Hf O O O O O Hf O Hf Hf Hf O Hf O Hf O Hf O O O O O O Hf Hf Hf O Hf O O O Hf Hf Hf O O O O Hf Hf O O O O Bi Sn O O O O Sn Bi", "tags": "11100110101111110100100100100100010101110111101110000011010011101010010111211112112221122211221212112121222222211222121212121112221211212112111211111111111", "positions_angstrom": [[1.543, 3.941, 11.01], [5.755, 7.307, 16.869], [0.112, 7.28, 13.042], [1.158, 9.436, 7.272], [10.282, 9.322, 8.078], [6.667, 5.648, 12.325], [4.072, 2.138, 15.234], [3.871, 9.848, 6.586], [1.462, 3.525, 12.568], [7.702, 5.45, 6.537], [3.733, 0.266, 9.51], [4.316, 7.07, 10.838], [1.11, 6.488, 10.641], [6.569, 8.412, 13.39], [4.939, 8.114, 13.287], [1.104, 1.918, 12.59], [6.388, 6.367, 6.338], [5.083, 0.529, 13.476], [8.786, 3.986, 8.93], [4.925, 8.612, 6.416], [10.218, 4.63, 9.282], [4.45, 1.598, 8.907], [5.206, 7.167, 7.099], [10.25, 0.337, 11.226], [5.641, 7.363, 8.664], [8.546, 9.056, 5.498], [4.21, 6.942, 12.452], [4.771, 2.083, 7.394], [7.656, 3.997, 5.803], [1.159, 5.036, 9.894], [1.164, 9.407, 5.66], [3.706, 4.853, 7.994], [9.131, 0.048, 5.901], [4.803, 4.95, 9.2], [3.899, 6.18, 7.058], [8.071, 3.387, 10.243], [9.299, 10.493, 7.53], [7.646, 2.85, 11.706], [6.794, 9.556, 12.223], [8.842, 3.516, 16.717], [9.624, 7.906, 7.617], [1.003, 9.999, 10.655], [2.656, 6.809, 12.816], [10.117, 1.182, 12.577], [4.687, -0.096, 10.808], [0.422, 7.996, 5.252], [2.216, 0.422, 10.102], [6.68, 5.954, 10.731], [5.379, 6.323, 9.853], [3.931, 3.467, 7.162], [6.352, 2.299, 7.262], [4.395, 0.877, 6.351], [0.125, 0.099, 5.194], [2.744, 9.601, 5.401], [7.038, 8.906, 14.828], [5.349, 1.161, 14.977], [9.46, 7.758, 5.982], [1.648, 8.921, 11.68], [7.792, 2.586, 6.608], [8.871, 6.288, 5.762], [7.248, 4.172, 12.59], [8.885, 2.185, 12.486], [7.289, 6.958, 13.055], [8.246, 1.367, 5.619], [5.759, 0.31, 11.994], [8.867, 2.793, 7.82], [2.9, 3.69, 13.223], [2.251, 5.004, 8.693], [7.91, 5.144, 8.143], [1.326, 7.345, 12.003], [3.472, 9.816, 8.174], [0.184, 9.141, 9.585], [1.718, 2.077, 17.468], [8.269, 7.552, 17.117], [1.419, 9.169, 22.714], [0.508, 7.362, 17.073], [1.412, 8.869, 15.296], [9.454, 5.8, 15.381], [0.74, 3.975, 17.282], [6.662, 5.671, 22.716], [5.638, 2.058, 18.361], [0.347, 5.719, 18.966], [1.734, 7.419, 20.897], [9.477, 9.174, 22.664], [9.473, 5.678, 22.671], [8.1, 0.361, 17.112], [3.161, 2.202, 19.004], [5.514, 0.421, 22.285], [4.264, 3.928, 20.704], [8.106, 5.675, 21.194], [6.72, 2.01, 15.094], [4.504, 7.484, 18.559], [4.264, 0.422, 20.699], [6.99, 3.923, 20.901], [7.036, 5.854, 17.362], [6.988, 0.423, 20.9], [3.191, 5.633, 19.088], [4.22, 5.681, 22.662], [8.33, 5.577, 18.927], [2.937, 0.375, 17.085], [5.518, 3.923, 22.288], [4.432, 0.401, 18.462], [6.988, 7.423, 20.903], [4.628, 3.912, 18.568], [1.737, 0.421, 20.896], [9.516, 0.423, 20.71], [9.476, 2.173, 22.665], [6.663, 9.173, 22.716], [1.734, 3.925, 20.891], [2.852, 9.171, 21.18], [4.221, 9.174, 22.654], [9.572, 0.353, 18.58], [1.738, 9.143, 17.412], [0.271, 0.421, 22.291], [9.515, 3.925, 20.711], [5.514, 7.422, 22.289], [1.177, 2.405, 15.441], [0.272, 3.922, 22.292], [5.084, 5.589, 12.815], [0.269, 7.42, 22.295], [0.351, 9.135, 18.861], [1.418, 5.668, 22.715], [0.339, 2.114, 18.908], [1.419, 2.175, 22.708], [5.671, 5.737, 18.846], [3.026, 7.428, 17.221], [7.251, 2.26, 17.02], [2.854, 5.673, 21.183], [8.104, 9.173, 21.193], [4.221, 2.174, 22.653], [9.739, 3.878, 18.66], [6.662, 2.172, 22.712], [5.439, 0.132, 16.278], [3.129, 9.2, 19.042], [8.106, 2.172, 21.191], [9.633, 7.468, 18.628], [2.853, 2.174, 21.178], [6.113, 4.098, 16.962], [8.364, 9.176, 19.095], [9.516, 7.42, 20.71], [1.671, 5.528, 15.418], [1.844, 5.729, 17.588], [6.938, 9.135, 16.825], [4.263, 7.421, 20.701], [3.243, 4.029, 17.09], [10.181, 0.301, 13.914], [6.494, 1.712, 11.583], [3.916, 4.224, 14.936], [0.42, 7.125, 14.983], [0.225, 4.218, 13.338], [8.32, 2.253, 18.985], [0.495, 0.383, 17.06], [5.632, 9.263, 18.482], [10.469, 4.086, 15.316], [1.69, 0.456, 14.516]]}, "run_times": ["melt and quench of 2 cells with the learned potential PET-MAD, 64 runs (155 atoms): 1,879 to 5,284 s each on 4 vCPUs (AMD EPYC, Intel Xeon).", "r²SCAN relaxation, 128 runs (155 atoms): 81 to 1,087 s each on 16 vCPUs (AMD EPYC, Intel Xeon).", "HSE06 single point, 4 runs (155 atoms): 502 to 830 s each on 16 vCPUs (AMD EPYC, Intel Xeon)."]}